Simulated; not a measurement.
{"formula": "MnSiO3", "space_group": "C2/c", "property": "shifts of the vibrations at Γ with pressure", "method": {"name": "harmonic modes at Γ, from force constants by displacements in r²SCAN+U, in cells with 2% less and more volume, with the shape and atoms relaxed, in the same magnetic order", "program": "The DFT code, with our own scripts for the modes and their slopes", "known_error": "We haven't tested a magnet's slopes against measurement, but in 14 insulators without moments, half of 62 measured slopes, all under 10 cm⁻¹ per GPa, were met within 0.4."}, "notes": ["A Grüneisen parameter is −d ln ν/d ln V, and a slope is that times the frequency over the bulk modulus, both at zero pressure and 0 K.", "In our tests, two codes' Grüneisen parameters differed by up to 0.15 for lines above 170 cm⁻¹, and mostly by up to 0.4 for those from 90 to 150, and none under 90 was compared. For a line near 90 cm⁻¹ that pressure softens fast, they were −5.9 and −4.4.", "Polar modes are taken at their transverse frequencies.", "The cell's angles change too, so the axes' changes needn't add up to the volume's.", "Wavevectors q are in the reciprocal axes of the conventional cell.", "The remaining notes are on the crystal's structure and ground state.", "In our tests on oxides of divalent Mn or Ni, the gap in r²SCAN with a U was mostly too narrow, by up to 1.8 eV.", "r²SCAN+U can choose the wrong magnetic order, or give one to a crystal that really has none."], "caution": "Some of these results are doubtful; see the notes after them.", "values": {"highest_mode_slope_cm-1_per_GPa": null, "highest_mode_gruneisen_parameter": null, "least_gruneisen_parameter_of_modes_from_50_cm-1": null, "modes": [{"frequency_cm-1": 70, "symmetry": "Bu", "allowed_in": "infrared", "gruneisen_parameter": null, "slope_cm-1_per_GPa": null, "kinetic_energy_and_motion": "O 79%"}, {"frequency_cm-1": 80, "symmetry": "Ag", "allowed_in": "Raman", "gruneisen_parameter": null, "slope_cm-1_per_GPa": null, "kinetic_energy_and_motion": "O 72%"}, {"frequency_cm-1": 103, "symmetry": "Bg", "allowed_in": "Raman", "gruneisen_parameter": -0.2, "slope_cm-1_per_GPa": -0.3, "kinetic_energy_and_motion": "Mn 56%, O 24%, Si 20%"}, {"frequency_cm-1": 118, "symmetry": "Bg", "allowed_in": "Raman", "gruneisen_parameter": -0.1, "slope_cm-1_per_GPa": -0.1, "kinetic_energy_and_motion": "Mn 59%, O 35%"}, {"frequency_cm-1": 123, "symmetry": "Ag", "allowed_in": "Raman", "gruneisen_parameter": -0.2, "slope_cm-1_per_GPa": -0.3, "kinetic_energy_and_motion": "Mn 66%, O 23%"}, {"frequency_cm-1": 128, "symmetry": "Bg", "allowed_in": "Raman", "gruneisen_parameter": 0.8, "slope_cm-1_per_GPa": 1.2, "kinetic_energy_and_motion": "Mn 50%, O 45%"}, {"frequency_cm-1": 131, "symmetry": "Bu", "allowed_in": "infrared", "gruneisen_parameter": -0.9, "slope_cm-1_per_GPa": -1.6, "kinetic_energy_and_motion": "Mn 88%"}, {"frequency_cm-1": 133, "symmetry": "Au", "allowed_in": "infrared", "gruneisen_parameter": -0.2, "slope_cm-1_per_GPa": -0.3, "kinetic_energy_and_motion": "O 51%, Mn 38%"}, {"frequency_cm-1": 155, "symmetry": "Ag", "allowed_in": "Raman", "gruneisen_parameter": 1.1, "slope_cm-1_per_GPa": 2.0, "kinetic_energy_and_motion": "Mn 63%, O 20%, Si 17%"}, {"frequency_cm-1": 161, "symmetry": "Bg", "allowed_in": "Raman", "gruneisen_parameter": 2.0, "slope_cm-1_per_GPa": 4.1, "kinetic_energy_and_motion": "Mn 67%, O 23%"}, {"frequency_cm-1": 176, "symmetry": "Au", "allowed_in": "infrared", "gruneisen_parameter": 0.47, "slope_cm-1_per_GPa": 1.0, "kinetic_energy_and_motion": "Mn 81%"}, {"frequency_cm-1": 207, "symmetry": "Bu", "allowed_in": "infrared", "gruneisen_parameter": 0.51, "slope_cm-1_per_GPa": 1.3, "kinetic_energy_and_motion": "Mn 61%, O 28%"}, {"frequency_cm-1": 208, "symmetry": "Bg", "allowed_in": "Raman", "gruneisen_parameter": -0.14, "slope_cm-1_per_GPa": -0.3, "kinetic_energy_and_motion": "Mn 61%, O 28%"}, {"frequency_cm-1": 221, "symmetry": "Bu", "allowed_in": "infrared", "gruneisen_parameter": 1.6, "slope_cm-1_per_GPa": 4.4, "kinetic_energy_and_motion": "Mn 51%, O 46%"}, {"frequency_cm-1": 235, "symmetry": "Ag", "allowed_in": "Raman", "gruneisen_parameter": 2.09, "slope_cm-1_per_GPa": 6.1, "kinetic_energy_and_motion": "O 45%, Mn 37%, Si 18%"}, {"frequency_cm-1": 242, "symmetry": "Ag", "allowed_in": "Raman", "gruneisen_parameter": 1.38, "slope_cm-1_per_GPa": 4.2, "kinetic_energy_and_motion": "O 60%, Si 29%"}, {"frequency_cm-1": 246, "symmetry": "Au", "allowed_in": "infrared", "gruneisen_parameter": 2.8, "slope_cm-1_per_GPa": 8.6, "kinetic_energy_and_motion": "O 63%, Mn 29%"}, {"frequency_cm-1": 256, "symmetry": "Bu", "allowed_in": "infrared", "gruneisen_parameter": 0.75, "slope_cm-1_per_GPa": 2.4, "kinetic_energy_and_motion": "O 59%, Mn 36%"}, {"frequency_cm-1": 260, "symmetry": "Bg", "allowed_in": "Raman", "gruneisen_parameter": 1.83, "slope_cm-1_per_GPa": 5.9, "kinetic_energy_and_motion": "O 57%, Mn 37%"}, {"frequency_cm-1": 289, "symmetry": "Bg", "allowed_in": "Raman", "gruneisen_parameter": 0.83, "slope_cm-1_per_GPa": 3.0, "kinetic_energy_and_motion": "O 71%, Mn 28%"}, {"frequency_cm-1": 292, "symmetry": "Ag", "allowed_in": "Raman", "gruneisen_parameter": 0.87, "slope_cm-1_per_GPa": 3.2, "kinetic_energy_and_motion": "O 93%"}, {"frequency_cm-1": 293, "symmetry": "Bu", "allowed_in": "infrared", "gruneisen_parameter": 0.51, "slope_cm-1_per_GPa": 1.9, "kinetic_energy_and_motion": "O 70%, Si 19%"}, {"frequency_cm-1": 294, "symmetry": "Au", "allowed_in": "infrared", "gruneisen_parameter": 0.33, "slope_cm-1_per_GPa": 1.2, "kinetic_energy_and_motion": "O 89%"}, {"frequency_cm-1": 328, "symmetry": "Ag", "allowed_in": "Raman", "gruneisen_parameter": 1.08, "slope_cm-1_per_GPa": 4.4, "kinetic_energy_and_motion": "O 87%"}, {"frequency_cm-1": 333, "symmetry": "Bu", "allowed_in": "infrared", "gruneisen_parameter": 1.15, "slope_cm-1_per_GPa": 4.8, "kinetic_energy_and_motion": "O 57%, Mn 31%"}, {"frequency_cm-1": 344, "symmetry": "Bg", "allowed_in": "Raman", "gruneisen_parameter": 1.08, "slope_cm-1_per_GPa": 4.7, "kinetic_energy_and_motion": "O 88%"}, {"frequency_cm-1": 353, "symmetry": "Au", "allowed_in": "infrared", "gruneisen_parameter": 0.1, "slope_cm-1_per_GPa": 0.4, "kinetic_energy_and_motion": "O 94%"}, {"frequency_cm-1": 373, "symmetry": "Ag", "allowed_in": "Raman", "gruneisen_parameter": 0.53, "slope_cm-1_per_GPa": 2.5, "kinetic_energy_and_motion": "O 86%"}, {"frequency_cm-1": 395, "symmetry": "Bu", "allowed_in": "infrared", "gruneisen_parameter": 0.17, "slope_cm-1_per_GPa": 0.8, "kinetic_energy_and_motion": "O 81%"}, {"frequency_cm-1": 417, "symmetry": "Au", "allowed_in": "infrared", "gruneisen_parameter": 0.44, "slope_cm-1_per_GPa": 2.3, "kinetic_energy_and_motion": "O 53%, Si 45%"}, {"frequency_cm-1": 418, "symmetry": "Bg", "allowed_in": "Raman", "gruneisen_parameter": 0.0, "slope_cm-1_per_GPa": 0.0, "kinetic_energy_and_motion": "O 61%, Si 26%"}, {"frequency_cm-1": 439, "symmetry": "Bg", "allowed_in": "Raman", "gruneisen_parameter": 0.31, "slope_cm-1_per_GPa": 1.7, "kinetic_energy_and_motion": "O 68%, Si 24%"}, {"frequency_cm-1": 456, "symmetry": "Au", "allowed_in": "infrared", "gruneisen_parameter": 0.42, "slope_cm-1_per_GPa": 2.4, "kinetic_energy_and_motion": "O 86%"}, {"frequency_cm-1": 472, "symmetry": "Bu", "allowed_in": "infrared", "gruneisen_parameter": 0.21, "slope_cm-1_per_GPa": 1.2, "kinetic_energy_and_motion": "O 72%, Si 24%"}, {"frequency_cm-1": 476, "symmetry": "Au", "allowed_in": "infrared", "gruneisen_parameter": 0.73, "slope_cm-1_per_GPa": 4.3, "kinetic_energy_and_motion": "O 79%, Si 20%"}, {"frequency_cm-1": 490, "symmetry": "Bg", "allowed_in": "Raman", "gruneisen_parameter": 0.56, "slope_cm-1_per_GPa": 3.4, "kinetic_energy_and_motion": "O 94%"}, {"frequency_cm-1": 498, "symmetry": "Ag", "allowed_in": "Raman", "gruneisen_parameter": 0.2, "slope_cm-1_per_GPa": 1.2, "kinetic_energy_and_motion": "O 71%, Si 28%"}, {"frequency_cm-1": 503, "symmetry": "Au", "allowed_in": "infrared", "gruneisen_parameter": 0.24, "slope_cm-1_per_GPa": 1.5, "kinetic_energy_and_motion": "O 96%"}, {"frequency_cm-1": 515, "symmetry": "Bu", "allowed_in": "infrared", "gruneisen_parameter": 0.33, "slope_cm-1_per_GPa": 2.1, "kinetic_energy_and_motion": "O 65%, Si 25%"}, {"frequency_cm-1": 524, "symmetry": "Ag", "allowed_in": "Raman", "gruneisen_parameter": 0.19, "slope_cm-1_per_GPa": 1.2, "kinetic_energy_and_motion": "O 73%, Si 24%"}, {"frequency_cm-1": 532, "symmetry": "Bg", "allowed_in": "Raman", "gruneisen_parameter": 0.38, "slope_cm-1_per_GPa": 2.5, "kinetic_energy_and_motion": "O 68%, Si 23%"}, {"frequency_cm-1": 609, "symmetry": "Bu", "allowed_in": "infrared", "gruneisen_parameter": 0.46, "slope_cm-1_per_GPa": 3.5, "kinetic_energy_and_motion": "O 57%, Si 40%"}, {"frequency_cm-1": 645, "symmetry": "Ag", "allowed_in": "Raman", "gruneisen_parameter": 0.5, "slope_cm-1_per_GPa": 4.0, "kinetic_energy_and_motion": "O 67%, Si 31%"}, {"frequency_cm-1": 737, "symmetry": "Au", "allowed_in": "infrared", "gruneisen_parameter": -0.05, "slope_cm-1_per_GPa": -0.5, "kinetic_energy_and_motion": "Si 86%; stretches Si–O"}, {"frequency_cm-1": 744, "symmetry": "Bg", "allowed_in": "Raman", "gruneisen_parameter": 0.36, "slope_cm-1_per_GPa": 3.3, "kinetic_energy_and_motion": "Si 85%, O 15%; stretches Si–O"}, {"frequency_cm-1": 861, "symmetry": "Au", "allowed_in": "infrared", "gruneisen_parameter": 0.7, "slope_cm-1_per_GPa": 7.5, "kinetic_energy_and_motion": "O 79%, Si 21%; stretches Si–O"}, {"frequency_cm-1": 862, "symmetry": "Bg", "allowed_in": "Raman", "gruneisen_parameter": 0.64, "slope_cm-1_per_GPa": 6.9, "kinetic_energy_and_motion": "O 79%, Si 21%; stretches Si–O"}, {"frequency_cm-1": 912, "symmetry": "Bu", "allowed_in": "infrared", "gruneisen_parameter": 0.55, "slope_cm-1_per_GPa": 6.3, "kinetic_energy_and_motion": "O 64%, Si 36%; stretches Si–O"}, {"frequency_cm-1": 954, "symmetry": "Ag", "allowed_in": "Raman", "gruneisen_parameter": 0.38, "slope_cm-1_per_GPa": 4.5, "kinetic_energy_and_motion": "O 65%, Si 35%; stretches Si–O"}, {"frequency_cm-1": 958, "symmetry": "Bu", "allowed_in": "infrared", "gruneisen_parameter": null, "slope_cm-1_per_GPa": null, "kinetic_energy_and_motion": "O 76%, Si 24%; stretches Si–O"}, {"frequency_cm-1": 966, "symmetry": "Ag", "allowed_in": "Raman", "gruneisen_parameter": 0.3, "slope_cm-1_per_GPa": 3.6, "kinetic_energy_and_motion": "O 68%, Si 32%; stretches Si–O"}, {"frequency_cm-1": 977, "symmetry": "Bg", "allowed_in": "Raman", "gruneisen_parameter": 0.58, "slope_cm-1_per_GPa": 7.1, "kinetic_energy_and_motion": "O 59%, Si 41%; stretches Si–O"}, {"frequency_cm-1": 986, "symmetry": "Ag", "allowed_in": "Raman", "gruneisen_parameter": 0.4, "slope_cm-1_per_GPa": 5.0, "kinetic_energy_and_motion": "O 70%, Si 30%; stretches Si–O"}, {"frequency_cm-1": 990, "symmetry": "Bu", "allowed_in": "infrared", "gruneisen_parameter": 0.48, "slope_cm-1_per_GPa": 5.9, "kinetic_energy_and_motion": "O 62%, Si 37%; stretches Si–O"}, {"frequency_cm-1": 1009, "symmetry": "Au", "allowed_in": "infrared", "gruneisen_parameter": 0.49, "slope_cm-1_per_GPa": 6.2, "kinetic_energy_and_motion": "O 62%, Si 38%; stretches Si–O"}, {"frequency_cm-1": 1027, "symmetry": "Au", "allowed_in": "infrared", "gruneisen_parameter": null, "slope_cm-1_per_GPa": null, "kinetic_energy_and_motion": "O 87%; stretches Si–O"}, {"frequency_cm-1": 1034, "symmetry": "Bg", "allowed_in": "Raman", "gruneisen_parameter": null, "slope_cm-1_per_GPa": null, "kinetic_energy_and_motion": "O 87%; stretches Si–O"}], "bulk_modulus_GPa": 80, "percent_change_of_axes_for_1_percent_of_volume": {"a": 0.44, "b": 0.42, "c": 0.37}}, "measured": ["Measured: bulk modulus 88 GPa (clinopyroxene HP-C2/c, high-pressure phase)."], "structure": {"cell": {"a": 9.917, "b": 9.253, "c": 5.362, "beta": 109.28}, "sites": [["Mn", "4e", 0, 0.1018, 0.25], ["Mn", "4e", 0, 0.742, 0.25], ["Si", "8f", 0.2022, 0.4142, 0.2308], ["O", "8f", 0.1245, 0.0892, 0.661], ["O", "8f", 0.1258, 0.2611, 0.1393], ["O", "8f", 0.1477, 0.4832, 0.4637]], "relaxed_in": "r²SCAN+U (U = 1.7 eV on Mn)", "starting_structure": "a calculated one from the Materials Project"}, "ground_state": {"method": "r²SCAN+U", "program": "dft", "energy_above_hull_meV_per_atom": 5, "magnetic_order": "antiferromagnetic"}, "notes_on_the_results": {"notes": ["The lines at 70, 80, 958, 1027 and 1034 cm⁻¹ move too unevenly on the two sides to have a single slope. Squeezing and stretching give Grüneisen parameters of 11.13 and −0.30 at 70 cm⁻¹; 6.12 and 0.39 at 80 cm⁻¹; −0.09 and 0.12 at 958 cm⁻¹; −0.18 and 0.08 at 1027 cm⁻¹; −0.22 and 0.05 at 1034 cm⁻¹. Any other figure for such a line is the mean of the two sides', and counts as no value.", "Its harmonic spectrum, by frozen waves, has a mode of 38i cm⁻¹ at the zone-boundary point q = (1, 0, 0), so the crystal may distort at 0 K, and all of this is for the undistorted structure.", "The remaining notes are on the crystal's structure and ground state.", "The crystal lies 5 meV per atom above another structure of this formula, a measured one (COD 1544673) in space group P-1."]}, "run_times": {"this_property": ["r²SCAN+U relaxation in a fixed cell, 9 runs (20 atoms, 168 k-points, spin-polarised): from 31 s (2 steps) to 83 s (7 steps) on 16 vCPUs (AMD EPYC), summing to 7.9 min.", "r²SCAN+U finite-difference Γ-point phonons with their ground state, 3 runs (20 atoms, 40 k-points, spin-polarised): 5.5 to 6.2 min each on 16 vCPUs (AMD EPYC), summing to 18 min.", "Together these used 6.9 vCPU-hours."]}}